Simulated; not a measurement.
{"formula": "KScS2", "space_group": "R-3m", "property": "band gap", "method": {"name": "HSE06, without phonons or spin–orbit coupling, but for the values that name the coupling", "program": "dft", "known_error": "In our tests on 150 semiconductors to which it gave 1 to 4 eV, HSE06 missed the measured gap by 0.3 eV on average, and was up to about 1 eV too narrow in ionic ones."}, "notes": ["Coordinates of k are in the reciprocal axes of the conventional cell."], "values": {"band_gap_eV": 2.82, "gap_type": "indirect", "valence_top_at": "Γ", "conduction_bottom_at": "zone-boundary point k = (0, 0.5, 1)", "least_direct_gap_eV": 3.71, "least_direct_gap_at": "Γ", "band_gap_with_spin_orbit_eV": 2.79}, "structure": {"cell": {"a": 3.827, "c": 21.758}, "sites": [["K", "3a", 0, 0, 0], ["Sc", "3b", 0, 0, 0.5], ["S", "6c", 0, 0, 0.231]], "relaxed_in": "r²SCAN", "starting_structure": "a measured one from the Crystallography Open Database"}, "ground_state": {"method": "r²SCAN", "program": "dft", "energy_above_hull_meV_per_atom": 0, "band_gap_eV": 2.13, "magnetic_order": "none"}, "notes_on_the_results": {"notes": ["The gap with spin–orbit coupling is HSE06's, less the 0.03 eV that the coupling takes from the gap in r²SCAN on this structure."]}, "run_times": {"this_property": ["HSE06 single point with band energies (4 atoms, 108 k-points, bands at 3 k-points): 8 s on 16 vCPUs (Intel Xeon).", "r²SCAN+SOC single point with band energies (4 atoms, 108 k-points, with a search for the band edges over many further k-points): 6 s on 16 vCPUs (AMD EPYC).", "Together these used 3.7 vCPU-minutes.", "Of these, the runs added for a study of the band edges with spin–orbit coupling (methods run: r²SCAN+SOC) used 96 vCPU-seconds.", "A calculation may also rest on runs that weren't added for it."]}}